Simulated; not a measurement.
{"formula": "Ba3MgAu", "space_group": "C2/m", "property": "electric field gradients and quadrupole couplings", "method": {"name": "r²SCAN", "program": "dft", "known_error": "In our tests on 74 crystals, none a known magnet or with a U, 83 quadrupole couplings lay typically 10% from the measured ones, but small ones can be far off, and in four salts with nearly degenerate d orbitals Fe's Mössbauer splittings were mostly 1.6 to 3 times too large."}, "notes": ["The gradients are for atoms at rest. Vzz is the tensor's principal value of largest size. A coupling is the size of eQVzz/h, for the isotope's tabulated quadrupole moment Q (Stone, IAEA, INDC(NDS)-0833, 2021). A site's number counts its element's sites in the structure's order. The gradients are calculated with harder PAW data than usual, which can change the gradients at elements other than Au by about a tenth.", "Spin–orbit coupling is left out, which can move the gradients at and beside Au. In our tests it moved some heavy elements' by next to nothing, and Bi's in Bi₂Se₃ by over half.", "The remaining notes are on the crystal's structure and ground state.", "r²SCAN can give a metal moments that are too large, or that the real one lacks, and can choose the wrong order."], "caution": "Some of these results are doubtful; see the notes after them.", "values": {"sites": {"Ba1": {"Vzz_1e21_V_per_m2": 6.64, "asymmetry": 0.08, "isotope": "137Ba", "quadrupole_coupling_size_MHz": 37.9, "highest_NQR_line_MHz": 19.0}, "Ba2": {"Vzz_1e21_V_per_m2": -6.07, "asymmetry": 0.65, "isotope": "137Ba", "quadrupole_coupling_size_MHz": 34.7, "highest_NQR_line_MHz": 18.5}, "Ba3": {"Vzz_1e21_V_per_m2": 6.74, "asymmetry": 0.41, "isotope": "137Ba", "quadrupole_coupling_size_MHz": 38.5, "highest_NQR_line_MHz": 19.8}, "Mg": {"Vzz_1e21_V_per_m2": -1.11, "asymmetry": 0.27, "isotope": "25Mg", "quadrupole_coupling_size_MHz": 5.33, "highest_NQR_line_MHz": 1.57}}}, "structure": {"cell": {"a": 18.257, "b": 5.046, "c": 11.838, "beta": 124.38}, "sites": [["Ba", "4i", 0.0907, 0, 0.4443], ["Ba", "4i", 0.3334, 0, 0.1904], ["Ba", "4i", 0.3602, 0, 0.7804], ["Mg", "4i", 0.0638, 0, 0.9393], ["Au", "4i", 0.269, 0, 0.4251]], "relaxed_in": "r²SCAN", "starting_structure": "a calculated one from the Alexandria database"}, "ground_state": {"method": "r²SCAN", "program": "dft", "energy_above_hull_meV_per_atom": 67, "magnetic_order": "ferromagnetic", "kind_of_order_is_decided_in_this_method": false}, "notes_on_the_results": {"notes": ["The run for the nuclei lost most of the crystal's weak moments, so its values aren't those of the magnetic state.", "At Au, a coarser mesh of k-points changes the gradient by 19%.", "By Löwdin's projections, Au's d orbitals hold 9.71 electrons, and dxy + dx²−y² − (dxz + dyz)/2 − dz² is −0.01, with z along the axis of Vzz. These counts move charge from anions to cations, so they compare only between sites with like neighbours, and to about 0.03 electron. A positive imbalance makes Vzz more positive, but uneven p orbitals, which aren't counted, often outweigh it.", "At Ba1, Ba2, Ba3 and Mg, a coarser mesh of k-points may change the gradient by up to a quarter, or by 0.04 × 10²¹ V/m² where it is small.", "The remaining notes are on the crystal's structure and ground state.", "The magnetic order is undecided, since a rougher run with opposed spins, which are slight within the atomic spheres, ended near or below parallel spins and wasn't followed up."]}, "run_times": {"this_property": ["r²SCAN single point with electric field gradients, 2 runs (10 atoms, spin-polarised, 800 eV cutoff): 14 min (432 k-points) and 33 min (960 k-points) on 32 vCPUs.", "r²SCAN single point with electric field gradients, with its SCF unconverged, 2 runs (10 atoms, 432 k-points, spin-polarised, 800 eV cutoff): 11 to 41 min each on 16 vCPUs.", "r²SCAN single point (10 atoms, 225 k-points, spin-polarised): 16 min on 16 vCPUs (Intel Xeon).", "Together these used 43 vCPU-hours."]}}